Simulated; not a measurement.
{"formula": "Mg5Ni6Ga", "space_group": "Immm", "property": "Bader charges", "method": {"name": "r²SCAN, with Bader's analysis of the density", "program": "our DFT code", "known_error": "In our tests on over 100 crystals, our DFT code's and VASP's mean charges of an element differed by 0.01 e in the median, and by about 0.3 e at most, in perchlorates, where our DFT code's match a calculation with all the electrons."}, "notes": ["Sites are numbered by element in the order of the structure's list, and are given only where an element's atoms differ by 0.05 e or more.", "A Bader charge is not an oxidation state: in a salt it's usually smaller, and in an alloy it also counts how the atoms share the space.", "Our own script averages the atoms' charges, and gives any maximum of the density on a bond between two like atoms of a non-metal or metalloid to those atoms.", "Electrons between the atoms, as in an electride, count as an atom's unless the density has a maximum there."], "caution": "The crystal's structure or ground state is in some doubt; see the notes after the results.", "structure": {"cell": {"a": 4.228, "b": 5.986, "c": 12.669}, "sites": [["Mg", "2a", 0, 0, 0], ["Mg", "4i", 0, 0, 0.3266], ["Mg", "4j", 0.5, 0, 0.1644], ["Ni", "4h", 0, 0.2288, 0.5], ["Ni", "8l", 0, 0.2615, 0.16], ["Ga", "2d", 0.5, 0, 0.5]], "relaxed_in": "r²SCAN", "starting_structure": "a calculated one from the Alexandria database"}, "values": {"mean_charges_e": {"Mg": 1.56, "Ni": -1.31, "Ga": 0.03}, "charges_of_unlike_sites_e": {"Ni1": -1.09, "Ni2": -1.41}, "mean_basin_volumes_Å3": {"Mg": 5.3, "Ni": 20.0, "Ga": 14.0}}, "ground_state": {"method": "r²SCAN", "program": "our DFT code", "energy_above_hull_meV_per_atom": 68, "magnetic_order": "ferromagnetic"}, "notes_on_the_results": {"notes": ["The remaining notes are on the crystal's structure and ground state.", "The crystal's relaxation began in space group C2/m with 12 atoms in the primitive cell, and ended within 0.03 Å of the higher symmetry of space group Immm.", "DFT often gives a metal weak moments that the real one lacks, so this one's may not be real."]}, "run_times": {"this_property": ["Our DFT code, r²SCAN single point with Bader charges (12 atoms, 540 k-points, spin-polarised): 87 s on 16 vCPUs (Intel Xeon)."]}}